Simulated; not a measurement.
{"formula": "VRhIr4", "space_group": "Cmmm", "property": "orbital make-up of the electronic states", "method": {"name": "r²SCAN, with Löwdin's projections of the states", "program": "our DFT code", "known_error": "In our tests on 61 crystals, our DFT code and VASP agreed within 0.05 eV on a centre and 1 point on a share nine times in ten, but another choice of orbitals often changes a share by 10 to 60% of itself, and typically moves a centre by 0.1 eV, or by 0.3 for an early metal's d and 0.7 for a metal's p."}, "notes": ["Our DFT code projects the states on free atoms' orbitals, made orthogonal by Löwdin's method, and our own script averages over energy, so counts and shares are approximate.", "A shell's centre is the mean energy of the middle 80% of its filled states, over all its element's atoms, and its marks are the means around their 10% and 90% points. Its count includes its share of the bonds, so a formally empty shell has one too.", "Energies are from the Fermi level, and states are counted down to −12 eV, or −17 for V 3d. A shell may have gaps between its marks, so its centre is a mean and needn't be a level. Weight in a distant band can pull a mark far out, and the centre too.", "Densities of states are of both spins, and are converged to about 5%, except beside narrow peaks and in dips. Those at the Fermi level are averaged over about 0.1 eV, so beside a steep edge they take in its tail.", "The rest of the states lies in shells that aren't named, such as most elements' outer s, or in no orbital, as between the atoms. Most metals' empty p shells aren't projected on, so their neighbours' counts and shares take in part of that weight.", "These states are calculated without spin–orbit coupling, which would split Ir 5d."], "values": {"filled_shells": {"V 3d": {"electrons_per_atom": 3.8, "centre_eV": -2.55, "lower_mark_eV": -5.6, "upper_mark_eV": -0.6}, "Rh 4d": {"electrons_per_atom": 8.1, "centre_eV": -3.49, "lower_mark_eV": -6.0, "upper_mark_eV": -1.1}, "Ir 5d": {"electrons_per_atom": 7.9, "centre_eV": -3.66, "lower_mark_eV": -6.4, "upper_mark_eV": -0.9}}, "states_at_the_fermi_level_per_eV_per_atom": 0.65, "mean_states_per_eV_per_atom_in_ranges_from_the_fermi_level": {"−1.5 to 0 eV": 0.98, "−0.3 to 0 eV": 0.66, "0 to 0.3 eV": 0.63, "0 to 1.5 eV": 1.01}, "shares_at_the_fermi_level_percent": {"Ir 5d": 66, "Rh 4d": 14, "V 3d": 13, "the rest": 7}, "states_at_the_fermi_level_per_eV_per_atom_of_its_element": {"V 3d": 0.49, "Rh 4d": 0.55, "Ir 5d": 0.64}}, "structure": {"cell": {"a": 3.811, "b": 11.393, "c": 3.834}, "sites": [["V", "2a", 0, 0, 0], ["Rh", "2c", 0.5, 0, 0.5], ["Ir", "4i", 0, 0.3396, 0], ["Ir", "4j", 0, 0.1662, 0.5]], "relaxed_in": "r²SCAN", "starting_structure": "a calculated one from the Alexandria database"}, "ground_state": {"method": "r²SCAN", "program": "our DFT code", "energy_above_hull_meV_per_atom": 48, "magnetic_order": "none"}, "notes_on_the_results": {"notes": ["Within 1.5 eV of the Fermi level the density of states, per eV and atom and averaged over about 0.1 eV, is highest (1.44) at the upper end of that range. Within 1.5 eV of the Fermi level it is lowest (0.62) at −0.05 eV."]}, "run_times": {"this_property": ["Our DFT code, r²SCAN single point with density of states (6 atoms, 900 k-points, 5,508-point k-mesh for the density of states): 41 s on 16 vCPUs (Intel Xeon)."]}}